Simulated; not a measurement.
{"subject": "A step of wet etching: the Si–Si bond of Si(NH₂)₃–SiH₃, attacked in water by OH⁻, with 3 further water molecules", "context": "The cluster is a free molecule that stands for one site of silicon-rich nitride, with no lattice to hold it. The etchant is met in TMAH, KOH and ammonia baths. Clusters and etchants are crossed systematically, so this needn't be a workable etch, and one step's rate isn't a film's etch rate.", "cluster_smiles": "N[Si:1](N)(N)[SiH3:2]", "etchant_smiles": "[OH-:3]", "numbered_atoms": "1 is the centre, 2 leaves it, and 3 or an atom like it attacks. Protons on N, O, S and halogens are free to move, so the names are of the starting forms.", "total_charge": -1, "method": {"search": "A learned potential (OrbMol-v2), with a correction for the solvent that we fitted to DFT, searched at random for the complexes, intermediates and saddles, with protons passing directly or by way of the other molecules. It kept only paths on which the named etchant breaks the named bond, though a water may bind the centre too, and which leave the cluster's other bonds whole. So an attack by another of the molecules, on another bond or on a capping group may be faster. Most of that search ran on a quicker network that we taught to copy the potential, which then refined the lowest. All structures are closed shells, so no path by way of radicals, or of the solid's own electrons and holes, was searched.", "structures_and_vibrations": "B3LYP-D4 in PySCF, in a C-PCM continuum of water with SMD's radii (but at least 2 Å for metals), then converged the lowest candidates, followed each saddle downhill to both its ends by relaxations in short steps, and gave the vibrations, by differences of its forces. Its basis is def2-SVP on H to F, and def2-TZVP on heavier atoms without the main groups' f functions, with diffuse functions on N, chalcogens and halogens. Every structure, vibration and energy here is from DFT or beyond. ", "energies": "Final energies are single points by PySCF, in the def2-TZVPD basis with density fitting, in SMD's continuum of water at 25 °C, with SMD18's radii for Br and I and at least 2 Å for each metal. Elements past Kr have def2's scalar-relativistic core potentials, and there is no other relativity, no spin–orbit coupling and no counterpoise correction. The second continuum is C-PCM, with 1.2 times the van der Waals radii (1.32 Å for H, and at least 2.4 Å for metals) and no surface tensions. The values in a vacuum are on the same structures. There most ions with two or more negative charges don't bind their last electrons, which only the basis holds in. CCSD(T) is a composite estimate of its basis limit in a vacuum, with ωB97M-V's solvation energy added: Hartree–Fock in quadruple zeta, MP2's correlation extrapolated from triple and quadruple zeta (both by PySCF), and Psi4's DLPNO-CCSD(T) less its local MP2 in triple zeta, with its normal cut-offs, but for a tight one on pairs and looser ones on triples. The bases are jun-cc-pV(n+d)Z for H, B to F and Al to Cl, cc-pwCVnZ for the d block, and aug-cc-pwCVnZ less its highest diffuse shell for the heavier p block, with core potentials from Cu on. The d block's outer cores and the heavier p block's d shells are correlated, and other cores are frozen. On 14 small reactions of ours, the local approximation was 0.014 eV (0.6% of their mean size) from canonical CCSD(T) on average, and at most 0.04 eV (3%), and bound every complex a little too weakly.", "charges_and_bond_orders": "Charges, Wiberg's bond orders (both in intrinsic atomic orbitals) and frontier levels are ωB97M-V's in SMD. Atoms are numbered by their lines in that point's own structure, and angles are in degrees.", "free_energies": "A free energy adds to each method's energy the zero-point and thermal terms of a rigid rotor and harmonic oscillator, with Grimme's free-rotor entropy for soft modes, at 1 mol/L. Each state is the lowest arrangement that was found for it, with no symmetry number or entropy of conformers, so values are for one bond. Changes of conformer and of hydrogen bonds, the moves of protons away from an intermediate's centre or within the reactants' and products' complexes, and a metal's uptake of water are all taken to be fast.", "barriers_and_rates": "The barrier is the largest rise in free energy along the path, from the separate reactants, their complex, or any intermediate that is reached before that rise's top. B3LYP-D4, with estimated thermal terms, judges which minima off the path are so reached. But where such a minimum seemed deep enough to raise the barrier, and its way in lay within about 30 kJ/mol of that top, ωB97M-V at 25 °C settles it for all methods. Every method's barrier is along the path that is lowest by ωB97M-V, which needn't be its own lowest. Rates are Eyring's, with no tunnelling or recrossing. The continuum is that of pure water at 25 °C at every temperature, which is a rough stand-in for a hot or concentrated bath, and its own entropy is counted in the energy. Bringing molecules together costs a gas's entropy here, so a barrier from the separate reactants probably grows too fast with temperature, by roughly 15 kJ/mol in 100 K, and these rates give no reliable activation energy."}, "known_errors": "These calculations missed their check against measurements, in every method. On 31 measured rates of molecules in water, ωB97M-V's barriers are 13 kJ/mol (17%) off on average, which is over a hundredfold in rate. It orders 49 of 53 clearly different pairs of molecules' rates rightly, but its differences are about as far off as the measured ones are large. Against 19 etch rates of Si, Ge and their compounds, each taken as one site's barrier, it's 27 kJ/mol (30%) off, and orders only 16 of 21 clear pairs rightly, so it doesn't predict selectivities. Its 22 activation energies are 30 kJ/mol (51%) too low on average. No molecule tested an oxidation, fluoride's attack on Si, or any bond of Si or Ge but Si–O, and nothing tested HfO₂, ZrO₂, a low-k film or any III–V compound but AlN. For Si–Si and Si–H bonds, ωB97M-V's barriers are 4 kJ/mol (5%) off on average against five etch rates of silicon, in baths with no oxidant. Water's own path also runs in such a bath, so a barrier above water's doesn't mean that this etchant slows the step. In our own tests, three new searches in place of the one, with an earlier and less thorough way of following them up, moved 102 barriers by 4 kJ/mol (6%) on average, 13 of them by over 10, and by at most 26. Converging and vibrating the structures again in a triple-zeta basis on every atom moved 21 smaller cases' barriers by 1.2 kJ/mol (1.4%) on average, and by at most 4. The forces leave out the grid's response. Adding it, on a finer grid, moved 34 structures' free energies by 0.3 kJ/mol on average (0.4% of a typical barrier), and by at most 3.", "separate_reactants": {"about": "The zero of every level is the cluster alone at 1 mol/L, and the etchant together with its waters at 1 mol/L, each in the continuum.", "cluster": {"centre": "Si2", "centre's_charge": 1.4, "centre's_neighbours": [{"atoms": "Si2–Si5", "group": "SiH₃, which leaves", "length_ang": 2.356, "bond_order": 0.89, "charge": 0.28}, {"atoms": "Si2–N1", "group": "NH₂", "length_ang": 1.723, "bond_order": 0.83, "charge": -1.05, "hydrogen_bonds_accepted": 0, "angle_from_the_leaving_atom": 105}, {"atoms": "Si2–N3", "group": "NH₂", "length_ang": 1.723, "bond_order": 0.83, "charge": -1.05, "hydrogen_bonds_accepted": 0, "angle_from_the_leaving_atom": 107}, {"atoms": "Si2–N4", "group": "NH₂", "length_ang": 1.727, "bond_order": 0.79, "charge": -1.05, "hydrogen_bonds_accepted": 0, "angle_from_the_leaving_atom": 116}], "highest_filled_eV": -9.046, "lowest_empty_eV": 1.002, "imaginary_modes_counted_as_real_per_cm": ["25i"]}, "etchant_with_its_waters": {"molecules": "OH⁻ + 3 H₂O", "highest_filled_eV": -9.85}}, "mechanism": "associative: the centre takes a new group, and the bond breaks afterwards", "lowest_path_found": [{"point": "the reactants' complex", "molecules": "Si₂H₉N₃ + OH⁻ + 3 H₂O", "free_energy_at_25_C_kJ_per_mol": {"ωB97M-V": 32.5, "PBE0-D3(BJ)": 28.8, "r²SCAN-D4": 27.4, "LC-ωPBE-D3(BJ)": 35.4, "CCSD(T)": 34.1, "ωB97M-V in C-PCM": 37.8}, "energy_without_thermal_terms_by_ωB97M-V_kJ_per_mol": -37.5, "centre": "Si2", "centre's_charge": 1.38, "centre's_neighbours": [{"atoms": "Si2–Si5", "group": "SiH₃, which leaves", "length_ang": 2.354, "bond_order": 0.91, "charge": 0.3}, {"atoms": "Si2–N1", "group": "NH₂", "length_ang": 1.728, "bond_order": 0.81, "charge": -1.02, "hydrogen_bonds_accepted": 1, "angle_from_the_leaving_atom": 116}, {"atoms": "Si2–N3", "group": "NH₂", "length_ang": 1.723, "bond_order": 0.84, "charge": -1.04, "hydrogen_bonds_accepted": 0, "angle_from_the_leaving_atom": 107}, {"atoms": "Si2–N4", "group": "NH₂", "length_ang": 1.74, "bond_order": 0.78, "charge": -1.02, "hydrogen_bonds_accepted": 1, "angle_from_the_leaving_atom": 105}]}, {"point": "saddle 1", "what": "Between the two ends of its descents, Si2–O8 forms.", "unstable_mode_per_cm": "99i", "that_mode_mostly_changes": ["Si2–O8"], "free_energy_at_25_C_kJ_per_mol": {"ωB97M-V": 57.8, "PBE0-D3(BJ)": 61.8, "r²SCAN-D4": 55.0, "LC-ωPBE-D3(BJ)": 65.6, "CCSD(T)": 62.7, "ωB97M-V in C-PCM": 58.4}, "energy_without_thermal_terms_by_ωB97M-V_kJ_per_mol": -21.3, "centre": "Si2", "centre's_charge": 1.36, "centre's_neighbours": [{"atoms": "Si2–Si5", "group": "SiH₃, which leaves", "length_ang": 2.337, "bond_order": 0.9, "charge": 0.3}, {"atoms": "Si2–N1", "group": "NH₂", "length_ang": 1.756, "bond_order": 0.74, "charge": -1.01, "hydrogen_bonds_accepted": 1, "angle_from_the_leaving_atom": 116}, {"atoms": "Si2–N3", "group": "NH₂", "length_ang": 1.75, "bond_order": 0.77, "charge": -1.01, "hydrogen_bonds_accepted": 1, "angle_from_the_leaving_atom": 119}, {"atoms": "Si2–N4", "group": "NH₂", "length_ang": 1.76, "bond_order": 0.77, "charge": -1.05, "hydrogen_bonds_accepted": 0, "angle_from_the_leaving_atom": 103}, {"atoms": "Si2–O8", "group": "OH", "length_ang": 2.496, "bond_order": 0.16, "charge": -0.92, "hydrogen_bonds_accepted": 2, "angle_from_the_leaving_atom": 75}]}, {"point": "intermediate 1", "what": "an adduct", "molecules": "Si₂H₁₀N₃O⁻ + 3 H₂O", "free_energy_at_25_C_kJ_per_mol": {"ωB97M-V": 23.4, "PBE0-D3(BJ)": 26.2, "r²SCAN-D4": 22.3, "LC-ωPBE-D3(BJ)": 34.3, "CCSD(T)": 25.8, "ωB97M-V in C-PCM": 22.4}, "energy_without_thermal_terms_by_ωB97M-V_kJ_per_mol": -62.1, "centre": "Si2", "centre's_charge": 1.49, "centre's_neighbours": [{"atoms": "Si2–Si5", "group": "SiH₃, which leaves", "length_ang": 2.536, "bond_order": 0.68, "charge": 0.07}, {"atoms": "Si2–N1", "group": "NH₂", "length_ang": 1.75, "bond_order": 0.79, "charge": -1.04, "hydrogen_bonds_accepted": 0, "angle_from_the_leaving_atom": 91}, {"atoms": "Si2–N3", "group": "NH₂", "length_ang": 1.789, "bond_order": 0.69, "charge": -0.99, "hydrogen_bonds_accepted": 1, "angle_from_the_leaving_atom": 88}, {"atoms": "Si2–N4", "group": "NH₂", "length_ang": 1.786, "bond_order": 0.71, "charge": -0.99, "hydrogen_bonds_accepted": 1, "angle_from_the_leaving_atom": 89}, {"atoms": "Si2–O6", "group": "OH", "length_ang": 1.804, "bond_order": 0.5, "charge": -0.92, "hydrogen_bonds_accepted": 1, "angle_from_the_leaving_atom": 176}]}, {"point": "saddle 2", "what": "Between the two ends of its descents, Si2–Si5 breaks.", "unstable_mode_per_cm": "120i", "that_mode_mostly_changes": ["Si2–Si5"], "free_energy_at_25_C_kJ_per_mol": {"ωB97M-V": 29.5, "PBE0-D3(BJ)": 32.1, "r²SCAN-D4": 30.7, "LC-ωPBE-D3(BJ)": 46.3, "CCSD(T)": 36.3, "ωB97M-V in C-PCM": 30.1}, "energy_without_thermal_terms_by_ωB97M-V_kJ_per_mol": -55.2, "centre": "Si2", "centre's_charge": 1.63, "centre's_neighbours": [{"atoms": "Si2–Si5", "group": "SiH₃, which leaves", "length_ang": 2.911, "bond_order": 0.4, "charge": -0.15}, {"atoms": "Si2–N1", "group": "NH₂", "length_ang": 1.798, "bond_order": 0.66, "charge": -0.99, "hydrogen_bonds_accepted": 1, "angle_from_the_leaving_atom": 176}, {"atoms": "Si2–N3", "group": "NH₂", "length_ang": 1.752, "bond_order": 0.75, "charge": -1.0, "hydrogen_bonds_accepted": 1, "angle_from_the_leaving_atom": 82}, {"atoms": "Si2–N4", "group": "NH₂", "length_ang": 1.755, "bond_order": 0.75, "charge": -1.0, "hydrogen_bonds_accepted": 1, "angle_from_the_leaving_atom": 84}, {"atoms": "Si2–O8", "group": "OH", "length_ang": 1.693, "bond_order": 0.69, "charge": -0.92, "hydrogen_bonds_accepted": 0, "angle_from_the_leaving_atom": 86}]}, {"point": "intermediate 2", "what": "an intermediate with the bond broken and a new group on the centre", "molecules": "SiH₇N₃O + SiH₃⁻ + 3 H₂O", "free_energy_at_25_C_kJ_per_mol": {"ωB97M-V": -20.2, "PBE0-D3(BJ)": -13.5, "r²SCAN-D4": -17.4, "LC-ωPBE-D3(BJ)": 1.3, "CCSD(T)": -14.2, "ωB97M-V in C-PCM": -19.9}, "energy_without_thermal_terms_by_ωB97M-V_kJ_per_mol": -91.2, "centre": "Si2", "centre's_charge": 1.79, "centre's_neighbours": [{"atoms": "Si2–Si5", "group": "SiH₃, which leaves", "length_ang": 4.36, "bond_order": 0, "charge": -0.28}, {"atoms": "Si2–N1", "group": "NH₂", "length_ang": 1.736, "bond_order": 0.76, "charge": -1.01, "hydrogen_bonds_accepted": 1, "angle_from_the_leaving_atom": 143}, {"atoms": "Si2–N3", "group": "NH₂", "length_ang": 1.733, "bond_order": 0.77, "charge": -1.02, "hydrogen_bonds_accepted": 1, "angle_from_the_leaving_atom": 81}, {"atoms": "Si2–N4", "group": "NH₂", "length_ang": 1.705, "bond_order": 0.83, "charge": -1.06, "hydrogen_bonds_accepted": 0, "angle_from_the_leaving_atom": 97}, {"atoms": "Si2–O7", "group": "OH", "length_ang": 1.65, "bond_order": 0.74, "charge": -0.91, "hydrogen_bonds_accepted": 1, "angle_from_the_leaving_atom": 41}]}, {"point": "saddle 3", "what": "Between the two ends of its descents, H19 moves from O6 to Si5.", "unstable_mode_per_cm": "1157i", "that_mode_mostly_changes": ["O6–H19", "Si5–H19"], "free_energy_at_25_C_kJ_per_mol": {"ωB97M-V": -8.8, "PBE0-D3(BJ)": -7.3, "r²SCAN-D4": -18.5, "LC-ωPBE-D3(BJ)": 7.1, "CCSD(T)": -2.4, "ωB97M-V in C-PCM": -7.7}, "energy_without_thermal_terms_by_ωB97M-V_kJ_per_mol": -68.6, "centre": "Si2", "centre's_charge": 1.77, "centre's_neighbours": [{"atoms": "Si2–Si5", "group": "SiH₃, which leaves", "length_ang": 4.178, "bond_order": 0, "charge": 0.0}, {"atoms": "Si2–N1", "group": "NH₂", "length_ang": 1.743, "bond_order": 0.75, "charge": -1.02, "hydrogen_bonds_accepted": 1, "angle_from_the_leaving_atom": 143}, {"atoms": "Si2–N3", "group": "NH₂", "length_ang": 1.745, "bond_order": 0.74, "charge": -1.01, "hydrogen_bonds_accepted": 1, "angle_from_the_leaving_atom": 76}, {"atoms": "Si2–N4", "group": "NH₂", "length_ang": 1.719, "bond_order": 0.8, "charge": -1.06, "hydrogen_bonds_accepted": 0, "angle_from_the_leaving_atom": 106}, {"atoms": "Si2–O6", "group": "OH", "length_ang": 1.626, "bond_order": 0.83, "charge": -0.99, "hydrogen_bonds_accepted": 1, "angle_from_the_leaving_atom": 39}], "other_changing_bonds": [{"atoms": "Si5–H19", "length_ang": 1.836, "bond_order": 0.56}, {"atoms": "O6–H19", "length_ang": 1.245, "bond_order": 0.38}], "other_imaginary_modes_counted_as_real_per_cm": ["15i"]}, {"point": "the products' complex", "molecules": "SiH₆N₃O⁻ + SiH₄ + 3 H₂O", "free_energy_at_25_C_kJ_per_mol": {"ωB97M-V": -101.1, "PBE0-D3(BJ)": -81.2, "r²SCAN-D4": -96.5, "LC-ωPBE-D3(BJ)": -85.8, "CCSD(T)": -98.0, "ωB97M-V in C-PCM": -95.9}, "energy_without_thermal_terms_by_ωB97M-V_kJ_per_mol": -166.2, "centre": "Si2", "centre's_charge": 1.74, "centre's_neighbours": [{"atoms": "Si2–Si5", "group": "SiH₄, which leaves", "length_ang": 4.448, "bond_order": 0, "charge": 0.57}, {"atoms": "Si2–N1", "group": "NH₂", "length_ang": 1.732, "bond_order": 0.77, "charge": -1.06, "hydrogen_bonds_accepted": 0}, {"atoms": "Si2–N3", "group": "NH₂", "length_ang": 1.736, "bond_order": 0.77, "charge": -1.06, "hydrogen_bonds_accepted": 0}, {"atoms": "Si2–N4", "group": "NH₂", "length_ang": 1.761, "bond_order": 0.7, "charge": -1.02, "hydrogen_bonds_accepted": 1}, {"atoms": "Si2–O6", "group": "O", "length_ang": 1.604, "bond_order": 0.92, "charge": -1.08, "hydrogen_bonds_accepted": 2}]}], "barrier": {"at_25_C_kJ_per_mol": {"ωB97M-V": 57.8, "PBE0-D3(BJ)": 61.8, "r²SCAN-D4": 55.0, "LC-ωPBE-D3(BJ)": 65.6, "CCSD(T)": 62.7, "ωB97M-V in C-PCM": 58.4}, "range_over_the_methods_kJ_per_mol": 10.6, "that_range_as_percent_of_ωB97M-V's_barrier": 18, "by_ωB97M-V_it_runs": "from the separate reactants to saddle 1", "its_parts_by_ωB97M-V_kJ_per_mol": {"energy_in_a_vacuum": -76.5, "the_continuum": 55.2, "zero_point_energy": 18.6, "thermal_enthalpy": -6.1, "minus_T_times_entropy": 66.7}, "the_same_rise_by_the_structures'_B3LYP-D4_kJ_per_mol": 67.5}, "rates": [{"celsius": 25, "barrier_by_ωB97M-V_kJ_per_mol": 57.8, "log10_of_the_rate_per_second_with_1_mol_per_L_of_etchant": {"ωB97M-V": 2.7, "PBE0-D3(BJ)": 2.0, "r²SCAN-D4": 3.2, "LC-ωPBE-D3(BJ)": 1.3, "CCSD(T)": 1.8, "ωB97M-V in C-PCM": 2.6}, "log10_of_the_dilute_rate_constant_from_the_separate_reactants_by_ωB97M-V_L_per_mol_s": 2.7}, {"celsius": 80, "barrier_by_ωB97M-V_kJ_per_mol": 69.7, "log10_of_the_rate_per_second_with_1_mol_per_L_of_etchant": {"ωB97M-V": 2.6, "PBE0-D3(BJ)": 2.0, "r²SCAN-D4": 3.0, "LC-ωPBE-D3(BJ)": 1.4, "CCSD(T)": 1.8, "ωB97M-V in C-PCM": 2.5}}], "net_reaction": {"about": "That bond's reaction with the neutral reagent, between separate molecules in the continuum with no explicit water, each at 1 mol/L but for water, which is pure. Against eight measured equilibria, ωB97M-V's net reactions are 28 kJ/mol (109%) too favourable for the four in which HF replaces a borate's OH, and 6 (47%) off on average for the rest.", "smiles": "N[Si](N)(N)[SiH3] + O >> N[Si](N)(N)O + [SiH4]", "free_energy_at_25_C_kJ_per_mol": {"ωB97M-V": -127.9, "PBE0-D3(BJ)": -106.2, "r²SCAN-D4": -121.4, "LC-ωPBE-D3(BJ)": -113.8, "CCSD(T)": -122.6, "ωB97M-V in C-PCM": -131.6}, "energy_without_thermal_terms_by_ωB97M-V_kJ_per_mol": -118.9}, "other_saddles_or_held_points": {"about": "These are the structures' own B3LYP-D4 energies, with no thermal terms, above the reactants' complex. None is on the paths above.", "list": [{"between": ["the products' complex", "an intermediate with the bond broken and a new group on the centre"], "is_a_saddle": true, "energy_kJ_per_mol": -9.0, "changing_bonds_ang": ["N–H 1.30", "Si–H 1.89"]}, {"between": ["an adduct", "a side reaction's product"], "is_a_saddle": true, "energy_kJ_per_mol": 0.6, "changing_bonds_ang": ["N–Si 2.14", "O–H 1.13", "O–H 1.32"]}, {"between": ["intermediate 2", "an intermediate with the bond broken and a new group on the centre"], "is_a_saddle": true, "energy_kJ_per_mol": 5.4, "changing_bonds_ang": ["N–H 1.19", "O–H 1.34"]}, {"between": ["an intermediate with the bond broken and a new group on the centre", "a side reaction's product"], "is_a_saddle": true, "energy_kJ_per_mol": 12.2, "changing_bonds_ang": ["N–Si 1.94", "Si–Si 3.13"]}, {"between": ["intermediate 1", "an adduct"], "is_a_saddle": true, "energy_kJ_per_mol": 17.0, "changing_bonds_ang": ["N–H 1.32", "O–H 1.20"]}, {"between": ["an intermediate with the bond broken and a new group on the centre", "an adduct"], "is_a_saddle": true, "energy_kJ_per_mol": 31.2, "changing_bonds_ang": ["Si–Si 3.11"]}]}, "starts_in_the_search": 8200, "series": ["Si–SiH₃, with H or NH₂ on the centre, in which what changes is the number of NH₂ groups on the centre", "Si(NH₂)₃–SiH₃ with each etchant"], "structures_ang": {"the separate cluster": ["N -1.488 -0.746 0.813", "Si -0.305 0.210 0.003", "N 0.025 1.766 0.665", "N -0.851 0.567 -1.597", "Si 1.698 -1.021 0.151", "H -2.474 -0.488 0.800", "H -1.377 -1.754 0.900", "H -0.626 2.532 0.494", "H 0.435 1.847 1.593", "H -1.258 -0.184 -2.152", "H -0.305 1.189 -2.191", "H 2.717 -0.473 -0.790", "H 1.503 -2.456 -0.203", "H 2.305 -0.989 1.514"], "the reactants' complex": ["N 1.101 0.679 0.498", "Si 0.008 -0.105 1.584", "N 0.962 -0.438 2.981", "N -0.670 -1.414 0.659", "Si -1.834 1.168 2.308", "O 0.590 -0.454 -3.172", "O 2.311 -1.269 -1.325", "O 0.476 1.975 -2.279", "O -1.753 -0.749 -1.947", "H 0.738 1.078 -0.374", "H 1.748 1.346 0.918", "H 1.871 -0.887 2.872", "H 0.509 -0.762 3.833", "H -0.005 -2.087 0.272", "H -1.436 -1.929 1.095", "H -2.695 1.568 1.159", "H -2.702 0.431 3.271", "H -1.385 2.417 2.985", "H 0.718 -0.572 -4.124", "H 1.702 -1.012 -2.084", "H 2.027 -0.663 -0.605", "H 0.515 1.041 -2.693", "H -0.457 2.227 -2.323", "H -1.433 -0.927 -1.032", "H -0.905 -0.664 -2.478"], "saddle 1": ["N 0.732 -0.713 -1.581", "Si 0.535 -0.896 0.154", "N 0.985 0.557 1.019", "N 1.866 -1.940 0.639", "Si -1.345 -2.087 0.866", "O -0.369 2.718 -1.468", "O 2.363 1.606 -1.249", "O -1.408 0.599 -0.311", "O -2.467 1.595 1.822", "H 1.138 -1.523 -2.050", "H -0.075 -0.382 -2.107", "H 1.464 0.387 1.902", "H 0.250 1.245 1.160", "H 2.816 -1.636 0.419", "H 1.785 -2.933 0.422", "H -2.009 -1.457 2.042", "H -1.025 -3.487 1.301", "H -2.379 -2.237 -0.198", "H 0.584 2.507 -1.478", "H 2.090 1.451 -0.311", "H 1.935 0.810 -1.652", "H -2.056 0.186 -0.899", "H -0.786 1.899 -1.039", "H -2.072 1.190 0.966", "H -2.551 2.540 1.631"], "intermediate 1": ["N -2.199 -1.032 1.376", "Si -0.880 -0.306 0.485", "N -0.426 -0.829 -1.165", "N 0.111 0.972 1.244", "Si 0.742 -2.036 1.384", "O -1.963 0.931 -0.257", "O -0.583 2.712 -1.814", "O 1.912 2.084 -0.565", "O 2.092 -0.241 -2.087", "H -2.109 -1.926 1.850", "H -3.167 -0.843 1.122", "H -1.052 -0.495 -1.901", "H -0.349 -1.841 -1.267", "H -0.381 1.846 1.445", "H 0.636 0.709 2.076", "H 2.203 -1.787 1.099", "H 0.563 -3.441 0.861", "H 0.754 -2.262 2.877", "H 1.311 1.666 0.121", "H -2.420 1.473 0.400", "H 0.329 2.601 -1.469", "H 1.172 -0.458 -1.724", "H 2.135 1.322 -1.146", "H -1.110 2.074 -1.266", "H 2.680 -0.894 -1.678"], "saddle 2": ["N -0.815 -1.840 -0.777", "Si -0.754 -0.613 0.535", "N -1.243 0.736 -0.472", "N 0.937 -0.886 0.921", "Si -0.528 1.501 2.524", "O 0.964 2.370 -1.182", "O 0.800 -1.207 -2.898", "O -1.917 -1.295 1.558", "O 2.595 0.061 -1.163", "H -0.508 -2.771 -0.488", "H -1.751 -1.965 -1.168", "H -1.664 0.486 -1.370", "H -1.795 1.466 -0.029", "H 1.254 -1.848 0.778", "H 2.067 -0.213 -0.364", "H -1.028 1.348 3.955", "H 0.883 1.980 2.829", "H -1.172 2.841 2.199", "H 1.270 -0.561 1.825", "H 0.326 -0.536 -3.411", "H -2.038 -0.777 2.367", "H 0.174 1.822 -0.929", "H 1.674 1.694 -1.223", "H 0.180 -1.428 -2.124", "H 2.088 -0.364 -1.892"], "intermediate 2": ["N 1.740 1.796 0.107", "Si 0.663 0.578 -0.499", "N 0.048 0.692 -2.115", "N 1.575 -0.863 -0.485", "Si -3.254 -1.241 0.104", "O 0.026 0.429 3.240", "O -0.637 0.721 0.507", "O 2.715 1.040 2.636", "O -1.123 -1.805 -2.842", "H -0.285 0.521 2.314", "H 1.319 2.703 0.315", "H -0.739 -0.928 -2.586", "H 0.739 0.756 -2.864", "H 1.233 -1.698 -0.956", "H 0.990 0.598 3.164", "H -3.160 -2.331 -0.973", "H -4.635 -0.733 -0.305", "H -3.723 -2.167 1.225", "H 2.160 -1.102 0.312", "H -1.444 0.122 0.354", "H -1.793 -1.976 -2.156", "H -0.677 1.392 -2.279", "H 2.417 1.295 1.718", "H 2.586 1.955 -0.443", "H 3.257 0.247 2.510"], "saddle 3": ["N 2.159 -1.369 -0.543", "Si 1.034 -0.070 -0.247", "N 1.601 1.329 0.628", "N 0.717 0.543 -1.820", "Si -2.246 1.024 2.099", "O -0.176 -0.717 0.626", "O -1.651 -2.611 -0.546", "O -0.174 3.484 0.218", "O 0.653 -3.262 -2.073", "H 3.007 -1.127 -1.058", "H 2.422 -1.930 0.267", "H 2.472 1.746 0.297", "H 1.663 1.224 1.642", "H 0.488 -0.101 -2.575", "H 0.197 1.412 -1.924", "H -3.646 0.474 2.267", "H -1.946 1.482 3.510", "H -2.558 2.358 1.443", "H -0.993 0.006 1.225", "H -1.127 -1.884 -0.099", "H -2.332 -2.148 -1.055", "H 0.443 2.717 0.374", "H -1.026 3.176 0.568", "H -0.217 -3.132 -1.636", "H 1.237 -2.624 -1.587"], "the products' complex": ["N 1.671 -0.243 0.594", "Si 0.381 -1.312 0.154", "N 1.105 -2.318 -1.062", "N 0.012 -2.064 1.703", "Si 0.841 2.896 -1.210", "O -0.995 -0.724 -0.425", "O -1.018 0.063 3.259", "O -2.398 0.942 0.963", "O -1.317 -0.255 -2.963", "H 2.213 0.203 -0.142", "H 1.544 0.399 1.374", "H 0.490 -2.896 -1.633", "H 1.948 -2.841 -0.831", "H 0.790 -2.533 2.169", "H -1.550 0.488 2.549", "H 2.052 2.938 -0.355", "H 0.738 4.171 -1.966", "H -0.364 2.734 -0.364", "H 0.943 1.770 -2.168", "H -1.837 0.296 0.403", "H -0.609 -0.711 2.783", "H -0.782 -2.706 1.696", "H -2.122 1.825 0.674", "H -0.579 0.312 -3.229", "H -1.160 -0.433 -1.975"]}, "run_times": ["search by a learned potential (OrbMol-v2) plus a model of solvation (25 atoms): 467 s on 32 vCPUs (AMD EPYC).", "convergence of saddles, with the descents to their ends, by B3LYP-D4 in C-PCM water, in PySCF, 11 runs (25 atoms): 238 to 1,874 s each on 8 vCPUs (AMD EPYC, Intel Xeon).", "relaxation of the lowest candidates by B3LYP-D4 in C-PCM water, in PySCF, 5 runs (25 atoms): 360 to 482 s each on 8 vCPUs (AMD EPYC).", "vibrations by B3LYP-D4 in C-PCM water, in PySCF, 7 runs (25 atoms): 490 to 851 s each on 16 vCPUs (AMD EPYC, Intel Xeon).", "def2-TZVPD single points in PySCF, in four functionals in SMD water, and in ωB97M-V also in C-PCM and a vacuum, 14 runs (3 to 25 atoms): 18 to 714 s each on 4 vCPUs (AMD EPYC, Intel Xeon).", "search by a learned potential (OrbMol-v2) plus a model of solvation, 3 runs (11 to 14 atoms): 30 to 298 s each on 16 vCPUs (AMD EPYC).", "relaxation of the lowest candidates by B3LYP-D4 in C-PCM water, in PySCF, 5 runs (3 to 14 atoms): 15 to 146 s each on 4 vCPUs (AMD EPYC).", "vibrations by B3LYP-D4 in C-PCM water, in PySCF, 5 runs (3 to 14 atoms): 7 to 216 s each on 4 vCPUs (AMD EPYC).", "search by a learned potential (OrbMol-v2) plus a model of solvation, 2 runs (3 to 5 atoms): 10 to 16 s each on 4 vCPUs (AMD EPYC)."]}